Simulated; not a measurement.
{"material": "Al0.67Sc0.33N with Ga on 16.7% of the cation sites, as a (0001) film at +3% biaxial strain", "series": ["Al0.67Sc0.33N with 8 X on cation sites, in a cell of 48 formula units, as a film at +3% strain: the element X changes", "Al0.67Sc0.33N with n Ga on cation sites, in a cell of 48 formula units, as a film at +3% strain: the number n changes", "Al0.67Sc0.33N with 8 Ga on cation sites, in a cell of 48 formula units, as a film: the strain changes"], "method": "Plane-wave PAW DFT in our DFT code, with static nuclei, in a neutral periodic cell of 48 formula units, Al24Sc16Ga8N48. Structures were searched with the learned potential PET-MAD, which also proposed the steps, and relaxed on r²SCAN+rVV10's forces at the k-point (¼, ¼, ¼). Values in r²SCAN, PBEsol and LDA are each relaxed again in that functional, on its own lattice, and HSE06's are single points on the r²SCAN+rVV10 structures. Energies, gaps and charges are taken on four k-points that include Γ, after a search for lower electronic states, which also tries spin in the main method, and in the others if the gap is narrow. A gap is between the last filled and the first empty level there, a defect's included. The smooth cutoff is centred at 570 eV, or 510 eV in HSE06. The film is a bulk cell with no surfaces, whose plane is held at this strain from the same composition's stress-free wurtzite phase (positive is tensile). Its height is free. The cations are in one fixed quasi-random arrangement. Coordinations are Hoppe's effective ones, with their weighted bond lengths. The layered structure is the wurtzite's own cell, relaxed with each column's mean buckling held at zero, so it needn't be a minimum. Two cells' levels are lined up by the mean electrostatic potential at their N atoms. There is no vibrational, surface or interface energy.", "known_errors": ["The checks against measurements give mean differences, for r²SCAN+rVV10 unless another method is named. Our marks were set beforehand. A value's is in brackets, and changes between compositions or stresses have to be within 50% of their size, with 80% going the right way.", "The lattice constant a, against AlScN and GaScN films: 0.8% off on 13 values (mark 1%); the changes are 31% off; 9 of 9 go the right way. This met our marks.", "The ratio c/a, against AlScN, AlBN, GaScN and ZnMgO films: 0.9% off on 20 values (mark 1.5%); the changes are 33% off; 12 of 12 go the right way. This met our marks.", "The HSE06 gap, against AlScN, AlBN, AlYN and ZnMgO films: 12% off on 13 values (mark 10%); the changes are 39% off; 7 of 8 go the right way. This missed our marks.", "The dopant's share past which rock salt is lower than wurtzite, against where it first appears in films: 33% off on 4 values (mark 25%). This missed our marks. It's 49% against 35 to 40% in AlScN, 37% against 58% in ZnMgO, and 19% against 30% in AlCrN.", "Other dopants weren't checked, nor the effects of vacancies or strain.", "VASP's r²SCAN+rVV10 differs by 1% on 7 energies (of 339 meV per formula unit on average).", "In undoped crystals, on 33 energies (of 350 meV per formula unit on average), the differences from the RPA are 3% for r²SCAN+rVV10, 5% for r²SCAN, 9% for PBEsol, 6% for LDA and 4% for HSE06.", "A doped cell's stress-free phases are searched twice, the second time harder. So a lower form may remain.", "Another quasi-random arrangement of the dopants changed 36 energies between phases by 5% on average, and 27 meV per formula unit at most."], "energy_over_the_wurtzite_phase_meV_per_formula_unit": {"layered hexagonal (held flat)": {"r²SCAN+rVV10": 105.8, "r²SCAN": 116.7, "PBEsol": 77.5, "LDA": 70.4, "HSE06": 108.7, "methods_agree_on_the_sign": "yes"}}, "lowest_of_these": {"r²SCAN+rVV10": "wurtzite", "r²SCAN": "wurtzite", "PBEsol": "wurtzite", "LDA": "wurtzite", "HSE06": "wurtzite"}, "changes": {"from": "Al0.67Sc0.33N with Ga on 16.7% of the cation sites, as a (0001) film at 0% biaxial strain", "the layered hexagonal (held flat) phase's energy over the wurtzite phase's, in meV per formula unit": {"r²SCAN+rVV10": -160.7, "r²SCAN": -160.1, "PBEsol": -153.0, "LDA": -156.1, "HSE06": -159.4, "methods_agree_on_the_sign": "yes"}, "the wurtzite phase's gap, in eV": {"r²SCAN+rVV10": -0.74, "r²SCAN": -0.71, "PBEsol": -0.77, "LDA": -0.82, "HSE06": -0.76, "methods_agree_on_the_sign": "yes"}, "the wurtzite phase's last filled and first empty levels, in eV": {"HSE06": [0.5, -0.26]}}, "phases": {"wurtzite": {"search": "PET-MAD relaxed 17 starts, of which 17 kept this phase, and r²SCAN+rVV10 refined 1.", "r²SCAN+rVV10": {"a_A": 3.368, "c_A": 4.846, "c_over_a": 1.439, "mean_u": 0.4118, "least_and_most_buckling_of_a_column_A": [0.22, 0.54], "volume_per_cation_site_A3": 23.8, "by_element": {"Al": {"coordination": 4.0, "bond_A": 1.925, "bader_charge_e": 2.49}, "Sc": {"coordination": 4.1, "bond_A": 2.11, "bader_charge_e": 1.9}, "Ga": {"coordination": 4.0, "bond_A": 1.984, "bader_charge_e": 1.63}, "N": {"coordination": 3.8, "bond_A": 1.979, "bader_charge_e": -2.15}}, "mean_stress_in_the_plane_GPa": 7.8}, "r²SCAN": {"a_A": 3.371, "c_A": 4.871}, "PBEsol": {"a_A": 3.372, "c_A": 4.813}, "LDA": {"a_A": 3.347, "c_A": 4.751}, "gap_eV": {"r²SCAN+rVV10": 2.96, "r²SCAN": 3.03, "PBEsol": 2.46, "LDA": 2.37, "HSE06": 3.82}}, "layered hexagonal (held flat)": {"r²SCAN+rVV10": {"a_A": 3.368, "c_A": 4.428, "c_over_a": 1.315, "mean_u": 0.5, "least_and_most_buckling_of_a_column_A": [0.0, 0.0], "volume_per_cation_site_A3": 21.75, "by_element": {"Al": {"coordination": 4.0, "bond_A": 1.931, "bader_charge_e": 2.51}, "Sc": {"coordination": 4.7, "bond_A": 2.092, "bader_charge_e": 1.87}, "Ga": {"coordination": 4.0, "bond_A": 1.97, "bader_charge_e": 1.69}, "N": {"coordination": 4.1, "bond_A": 1.984, "bader_charge_e": -2.16}}, "mean_stress_in_the_plane_GPa": -8.2}, "r²SCAN": {"a_A": 3.371, "c_A": 4.442}, "PBEsol": {"a_A": 3.372, "c_A": 4.414}, "LDA": {"a_A": 3.347, "c_A": 4.367}, "gap_eV": {"r²SCAN+rVV10": 1.94, "r²SCAN": 1.96, "PBEsol": 1.54, "LDA": 1.49, "HSE06": 2.75}, "last_filled_and_first_empty_levels'_shifts_from_the_wurtzite_phase_eV": {"HSE06": [0.81, -0.26]}}}, "r²SCAN+rVV10_structure_of_the_wurtzite_phase": {"cell_A": [[10.103, 0.0, 0.0], [0.0, 11.666, 0.0], [0.0, 0.0, 9.692]], "fractional_positions": {"Al": "0.9994 0.0101 0.0040; 0.1662 0.2418 0.0046; 0.9975 0.1596 0.2537; 0.9945 0.0073 0.5059; 0.9939 0.1690 0.7561; 0.1566 0.9261 0.2567; 0.9899 0.4942 0.5108; 0.9973 0.6709 0.7462; 0.1591 0.9221 0.7519; 0.3333 0.1676 0.2631; 0.5058 0.4055 0.2654; 0.5117 0.2471 0.5042; 0.3416 0.4961 0.0128; 0.5001 0.7479 0.0029; 0.5102 0.9197 0.2578; 0.5133 0.7499 0.5051; 0.5041 0.9116 0.7502; 0.8337 0.2429 0.0056; 0.6694 0.1603 0.2573; 0.8325 0.2490 0.5035; 0.6747 0.1651 0.7521; 0.8368 0.9225 0.2565; 0.6775 0.5007 0.5020; 0.8406 0.9245 0.7514", "Sc": "0.1603 0.4103 0.2335; 0.9979 0.4987 0.9801; 0.1622 0.7561 0.9963; 0.1570 0.7554 0.4892; 0.3326 0.9992 0.9982; 0.5004 0.2519 0.9953; 0.3361 0.9961 0.4855; 0.3290 0.1653 0.7311; 0.5054 0.4180 0.7335; 0.3388 0.6726 0.2418; 0.3295 0.4950 0.4823; 0.3338 0.6683 0.7409; 0.6698 0.9999 0.9904; 0.8315 0.4107 0.2410; 0.8358 0.7582 0.9874; 0.6702 0.6686 0.2394", "Ga": "0.1515 0.2539 0.5021; 0.1650 0.4130 0.7591; 0.9927 0.6718 0.2574; 0.6730 0.9993 0.5076; 0.8301 0.4109 0.7559; 0.6581 0.4954 0.0061; 0.8276 0.7516 0.5078; 0.6721 0.6680 0.7582", "N": "0.9973 0.0026 0.2005; 0.1650 0.2292 0.2017; 0.9902 0.1655 0.4492; 0.1435 0.4154 0.4486; 0.9993 0.0081 0.7004; 0.1460 0.2535 0.7032; 0.9991 0.1717 0.9520; 0.1820 0.4073 0.9713; 0.9946 0.5138 0.1932; 0.1580 0.7632 0.2212; 0.9840 0.6552 0.4632; 0.1481 0.9304 0.4506; 0.9976 0.5016 0.7141; 0.1540 0.7596 0.7116; 0.0001 0.6686 0.9392; 0.1526 0.9299 0.9488; 0.3366 0.0013 0.2276; 0.5015 0.2438 0.2166; 0.3358 0.1803 0.4649; 0.5186 0.4092 0.4656; 0.3339 0.9841 0.7071; 0.5165 0.2406 0.7023; 0.3238 0.1699 0.9470; 0.4950 0.4246 0.9492; 0.3476 0.4888 0.2193; 0.5039 0.7669 0.1972; 0.3459 0.6766 0.4649; 0.5182 0.9084 0.4531; 0.3205 0.4944 0.6970; 0.5154 0.7536 0.7003; 0.3409 0.6586 0.9727; 0.5000 0.9018 0.9443; 0.6697 0.0006 0.2088; 0.8336 0.2319 0.2006; 0.6711 0.1658 0.4539; 0.8331 0.4117 0.4593; 0.6705 0.9998 0.7135; 0.8336 0.2455 0.6996; 0.6779 0.1718 0.9460; 0.8200 0.4041 0.9621; 0.6527 0.4899 0.2080; 0.8418 0.7658 0.2031; 0.6675 0.6634 0.4555; 0.8389 0.9197 0.4549; 0.6827 0.5084 0.6978; 0.8365 0.7586 0.7141; 0.6578 0.6616 0.9646; 0.8495 0.9309 0.9441"}}, "run_times": ["one phase's search with PET-MAD, and its r²SCAN+rVV10 relaxations in our DFT code, 2 runs (96 atoms): 183 to 266 s each on 4 vCPUs (AMD EPYC).", "one phase's r²SCAN+rVV10 relaxations in our DFT code as a clamped film, with starts and steps from PET-MAD (96 atoms): 100 s on 8 vCPUs (AMD EPYC).", "one route's r²SCAN+rVV10 relaxations and elastic bands in our DFT code, with starts and steps from PET-MAD (96 atoms): 764 s on 8 vCPUs (Intel Xeon).", "r²SCAN+rVV10 single points in our DFT code, with a search for lower electronic states and Bader charges (96 atoms): 626 s on 8 vCPUs (Intel Xeon).", "the phases, bands and saddle relaxed again in r²SCAN, in our DFT code, with steps from PET-MAD (96 atoms): 678 s on 8 vCPUs (AMD EPYC).", "r²SCAN single points in our DFT code, with a search for lower electronic states (96 atoms): 442 s on 8 vCPUs (Intel Xeon).", "the phases, bands and saddle relaxed again in PBEsol, in our DFT code, with steps from PET-MAD (96 atoms): 355 s on 8 vCPUs (AMD EPYC).", "PBEsol single points in our DFT code, with a search for lower electronic states (96 atoms): 116 s on 8 vCPUs (Intel Xeon).", "the phases, bands and saddle relaxed again in LDA, in our DFT code, with steps from PET-MAD (96 atoms): 518 s on 8 vCPUs (Intel Xeon).", "LDA single points in our DFT code, with a search for lower electronic states (96 atoms): 192 s on 8 vCPUs (Intel Xeon).", "HSE06 single points in our DFT code, with a search for lower electronic states (96 atoms): 519 s on 16 vCPUs (Intel Xeon)."]}